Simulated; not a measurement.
{"formula": "GaV2Te4", "space_group": "C2/m", "property": "altermagnetism and spin splitting", "method": {"name": "r²SCAN+rVV10", "program": "dft", "known_error": "Its classing of a given order agreed with a second analysis for all 137 antiferromagnets in our tests, so it is as sure as the calculated order and structure."}, "notes": ["These values belong to the calculated collinear order, which may well not be the real one, and another order would have others.", "The values leave out spin–orbit coupling.", "The remaining notes are on the crystal's structure and ground state.", "r²SCAN+rVV10 can give a metal moments that are too large, or that the real one lacks, and can choose the wrong order."], "structure": {"cell": {"a": 14.841, "b": 3.9, "c": 6.665, "beta": 111.38}, "sites": [["Ga", "2a", 0, 0, 0], ["V", "4i", 0.2604, 0, 0.3052], ["Te", "4i", 0.1192, 0, 0.4679], ["Te", "4i", 0.3499, 0, 0.9981]], "relaxed_in": "r²SCAN+rVV10", "starting_structure": "a calculated one from the Alexandria database"}, "values": {"is_altermagnet": false, "largest_spin_moment_within_a_sphere_μB": 2.05}, "ground_state": {"method": "r²SCAN+rVV10", "program": "dft", "energy_above_hull_meV_per_atom": 105, "magnetic_order": "antiferromagnetic"}, "notes_on_the_results": {"notes": ["In the calculated order, spins are parallel out to 6.45 Å, and opposed in all of the V–V pairs at 6.62 Å and in none at 6.67 Å. The real crystal's pattern can be another.", "It isn't an altermagnet, since a translation takes one spin's atoms to the other's, which makes the two spins' bands the same at every k-point. None of the orders that were searched is one."]}}